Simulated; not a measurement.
{"formula": "Ba8PdAg2", "space_group": "C2/m", "property": "electric field gradients and quadrupole couplings", "method": {"name": "r²SCAN", "program": "our DFT code", "known_error": "In our tests on 74 crystals, 83 quadrupole couplings of various elements lay typically 10% from the measured ones, and within 25% four times in five, though small ones can be far off."}, "notes": ["The gradients are for atoms at rest. Vzz is the tensor's principal value of largest size. A coupling is the size of eQVzz/h, for the isotope's tabulated quadrupole moment Q (Stone, IAEA, INDC(NDS)-0833, 2021). A site's number counts its element's sites in the structure's order.", "The gradient at Pd is what is left of large parts that cancel. In our repeats of gradients over 0.3 × 10²¹ V/m² that passed our other checks, our DFT code's and VASP's sizes differed by over a quarter at 3 of 36 sites of Pd and 12 of 55 of Pt."], "caution": "Some of these results are doubtful; see the notes after them.", "values": {"sites": {"Ba1": {"Vzz_1e21_V_per_m2": -6.92, "asymmetry": 0.25, "Vzz_axis": "along its bonds to Ag and Pd", "isotope": "137Ba", "quadrupole_coupling_size_MHz": 39.5, "highest_NQR_line_MHz": 20.0}, "Ba2": {"Vzz_1e21_V_per_m2": -3.26, "asymmetry": 0.21, "Vzz_axis": "at 14° to its shortest bond (to Ag)", "isotope": "137Ba", "quadrupole_coupling_size_MHz": 18.6, "highest_NQR_line_MHz": 9.37}, "Ba3": {"Vzz_1e21_V_per_m2": 4.55, "asymmetry": 0.98, "isotope": "137Ba", "quadrupole_coupling_size_MHz": 26.0, "highest_NQR_line_MHz": 14.9}, "Pd": {"Vzz_1e21_V_per_m2": -3.63, "asymmetry": 0.94, "isotope": "105Pd", "quadrupole_coupling_size_MHz": 57.9, "highest_NQR_line_MHz": 15.5}, "Ag": {"Vzz_1e21_V_per_m2": -3.15, "asymmetry": 0.04}}}, "structure": {"cell": {"a": 14.342, "b": 10.291, "c": 7.997, "beta": 108.44}, "sites": [["Ba", "4i", 0.1317, 0, 0.7512], ["Ba", "4i", 0.4229, 0, 0.2337], ["Ba", "8j", 0.1443, 0.2057, 0.2442], ["Pd", "2a", 0, 0, 0], ["Ag", "4i", 0.3129, 0, 0.5489]], "relaxed_in": "r²SCAN", "starting_structure": "a calculated one from the Alexandria database"}, "ground_state": {"method": "r²SCAN", "program": "our DFT code", "energy_above_hull_meV_per_atom": 29, "magnetic_order": "none"}, "notes_on_the_results": {"notes": ["At Pd and Ag, a coarser mesh of k-points may change the gradient by up to a quarter, or by 0.04 × 10²¹ V/m² where it is small.", "Where the asymmetry is near 1, Vzz's sign and axis say little."]}, "run_times": {"this_property": ["Our DFT code, r²SCAN single point with electric field gradients, 2 runs (11 atoms): 21 s (175 k-points) and 37 s (384 k-points) on 16 vCPUs (AMD EPYC)."]}}